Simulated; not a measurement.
{"formula": "EuMgRuH6", "space_group": "F-43m", "property": "magnetic ordering temperature, exchange couplings and magnons", "method": {"name": "r²SCAN+U (U = 5.4 eV on Eu) linear response, with a classical Monte Carlo", "program": "The DFT code and UppASD 6.0.2", "known_error": "It gave 0.5 to 2.9 times the measured one, and came within a quarter for none."}, "notes": ["The spins are turned slightly, with all the electrons free to relax, and the energy is mapped on E = −Σ J e·e over pairs of unit vectors, so a positive J favours parallel spins.", "The magnons are from linear spin-wave theory without anisotropy.", "The Curie–Weiss temperature is much rougher than an ordering temperature, and can have the wrong sign where couplings compete.", "A coupling's neighbours are the number of such pairs that an atom of its first site has, on average.", "With the same couplings, quantum spins S would have mean-field and Curie–Weiss temperatures (S + 1)/S times as large as these classical ones.", "The model leaves out the spins' dipolar energy, which matters where they order at a few kelvin.", "With a U the couplings and magnons may still be too strong. Classical spins order too low, which can hide that in the temperature.", "The remaining notes are on the crystal's structure and ground state.", "r²SCAN can make the volume of a compound of divalent Eu 5% too small.", "r²SCAN puts europium's filled 4f states too high, so the real gap may be much wider than r²SCAN's.", "r²SCAN can choose the wrong magnetic order, or give one to a crystal that really has none."], "structure": {"cell": {"a": 7.071}, "sites": [["Eu", "4a", 0, 0, 0], ["Mg", "4b", 0.5, 0.5, 0.5], ["Ru", "4c", 0.25, 0.25, 0.25], ["H", "24g", 0.0093, 0.25, 0.25]], "relaxed_in": "r²SCAN", "starting_structure": "a calculated one, made by putting other elements into a structure from the Materials Project or the Crystallography Open Database and relaxing it with the learned potential PET-OMat"}, "values": {"curie_temperature_K": 15, "mean_field_temperature_K": 18, "curie_weiss_temperature_K": 18, "model_keeps_the_order": true, "magnon_bandwidth_meV": 1.9, "spin_wave_stiffness_meV_Å2": 5.7, "exchange_stiffness_pJ_per_m": 0.18, "mean_spins_with_what_they_induce_μB": {"Eu": 7.0}, "chief_couplings": [{"pair": "Eu–Eu", "distance_Å": 5.0, "neighbours": 12, "J_meV": 0.41}, {"pair": "Eu–Eu", "distance_Å": 7.07, "neighbours": 6, "J_meV": -0.04}]}, "ground_state": {"method": "r²SCAN", "program": "dft", "energy_above_hull_meV_per_atom": 39, "magnetic_order": "ferromagnetic"}, "notes_on_the_results": {"notes": ["Europium's couplings are weak, so they can be sensitive to the PAW data, to the U, and to the orbitals on which that acts, which here are orthogonalised pseudo-atomic ones.", "In this calculation it is an insulator.", "All of one atom's couplings add up to: Eu +4.76 meV. The model fades them out between 7 and 14 Å, and each sum is of the faded ones, though the chief couplings are given whole.", "In the model this order is stable against every small turn, so no spiral, canting or other order lies lower.", "The response is on a k-mesh of 216 points, with a smearing of 0.05 eV."]}, "run_times": {"this_property": ["r²SCAN+U single point (9 atoms, 6×6×6 k-mesh, spin-polarised, light settings): 11 s on 4 vCPUs (Intel Xeon).", "r²SCAN+U single point with exchange couplings (9 atoms, 6×6×6 k-mesh, spin-polarised): 5.6 min on 4 vCPUs (Intel Xeon).", "UppASD, classical Heisenberg Monte Carlo temperature scan with the model's ground state and spin waves (1 spin and 67 couplings per cell, supercells of some thousands of spins): 91 s on 2 vCPUs (AMD EPYC).", "Together these used 26 vCPU-minutes."]}}